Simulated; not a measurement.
{"formula": "La2Pd5Ga4", "space_group": "Fmmm", "property": "optical response and colour of a metal", "method": {"name": "r²SCAN", "program": "dft", "known_error": "In our tests on 21 metals, its reflectance near 633 nm missed the measured one by 4 percentage points in the median, but by 19 to 28 in copper, TiN and AuAl₂, and in an earlier test by 38 in VN."}, "notes": ["The spectrum is that of independent particles, without local fields or spin–orbit coupling. The free electrons' damping isn't calculated, but taken as 0.1 eV. The transitions between bands are smeared by 0.1 eV, and their lifetimes, which would smooth peaks and dips, are left out.", "A reflectance is a flat surface's at normal incidence, and the colour is that of its mirror reflection in daylight. They and ε are means over polarisations. The film is free-standing and has that mean ε, and the sunlight is AM1.5G. The sphere is far smaller than the wavelength, and a value for a range is a mean over photon energy. The dip is the lowest clear local minimum from 390 to 750 nm, and its place is only rough.", "r²SCAN misplaces the f levels of La, so the transitions from or to them are unreliable.", "The lowest plasmon is taken as the first energy at which ε₁ rises through zero with an ε₂ under 2, or under 5 if that zero is sharp. The strongest peak of energy loss can lie far higher. Over 8 eV ε₁ often grazes zero, so the plasmon can be many eV wide, and another zero could have counted. Its energy hasn't been tested against measurement."], "values": {"unscreened_plasma_energy_of_free_electrons_eV": 3.11, "least_unscreened_plasma_energy_over_polarisations_eV": 2.81, "polarisation_of_plasmon_and_onset": "along c", "lowest_plasmon_eV": 12.46, "interband_onset_eV": null, "reflectance_percent": {"450 nm": 42, "550 nm": 52, "633 nm": 56, "650 nm": 57}, "permittivity_at_633_nm": {"ε1": -3.8, "ε2": 13}, "dip_in_reflectance": {"wavelength_nm": 400, "reflectance_percent": 38}, "interband_ε2": {"0.5 eV": 80, "0.75 eV": 68, "1 eV": 39, "1.25 eV": 20, "1.5 eV": 18, "2 eV": 13, "3 eV": 9.3, "5 eV": 7.2}, "plasmonic_quality_−ε1/ε2_at_633_nm": 0.3, "colour_CIELAB": {"L*": 77, "a*": 2, "b*": 10, "C*": 10}, "sunlight_absorbed_by_an_opaque_piece_percent": 41, "daylight_through_a_10_nm_film_percent": 37, "width_of_hyperbolic_range_eV": 0.0, "absorption_of_a_small_sphere_in_water_um2_per_um3": {"400 to 700 nm": 23, "700 to 1350 nm": 5.7}, "mean_interband_ε2_from_800_to_2500_nm": 42}, "structure": {"cell": {"a": 5.704, "b": 9.757, "c": 15.333}, "sites": [["La", "8i", 0, 0, 0.3644], ["Pd", "4a", 0, 0, 0], ["Pd", "8e", 0.25, 0.25, 0], ["Pd", "8f", 0.25, 0.25, 0.25], ["Ga", "16m", 0, 0.1572, 0.1283]], "relaxed_in": "r²SCAN", "starting_structure": "a calculated one from the Alexandria database"}, "ground_state": {"method": "r²SCAN", "program": "dft", "energy_above_hull_meV_per_atom": 51, "magnetic_order": "none"}, "notes_on_the_results": {"notes": ["The free electrons' plasma energy is 3.11 eV (2.8 along a, 3.0 along b and 3.5 along c). The plasmon is given for light polarised along c, where the crystal conducts best. That polarisation's ε₁ first rises through zero at 2.90 eV, but with an ε₂ of 6.6 that is too damped to count as a plasmon. The lowest zero that is sharp, or has little loss, is the plasmon at 12.46 eV.", "For light polarised along c, the ε₂ of the transitions between bands is already over 1 at 0.3 eV, the lowest energy that is looked at, so no onset is given. A clear window, in which it stays under 1 just above the plasmon, is looked for only where the plasmon lies under 5 eV.", "At 633 nm, by axis, ε is 0.16 + 15i along a, −0.29 + 14i along b and −11 + 9.0i along c. Depending on the polarisation, it reflects 49% along a, 48% along b and 72% along c, a contrast of 24 points.", "The absorption of a small sphere of it in water has no strong, clear peak between 0.5 and 5 eV, but rises to 71 μm² per μm³ by 5 eV. The sphere's plasmon needs ε₁ near −3.5 and a small ε₂.", "From 3.37 eV to 4.41 eV, ε₁ is negative for one polarisation and positive for another, and that is the widest of several such stretches. But to count as hyperbolic it has to be larger in size than ε₂ in both, and no such range is 0.05 eV wide. Within that stretch it comes nearest at 3.56 eV, where ε is −1.6 + 10i along a, 0.30 + 11i along b and 1.7 + 10i along c."]}, "run_times": {"this_property": ["r²SCAN single point with independent-particle optics (11 atoms, 288 k-points, 144-point k-mesh for the optics, 195 bands, k·p interpolation between the k-points): 2.6 min on 4 vCPUs (AMD EPYC)."]}}